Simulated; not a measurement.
{"formula": "Cu2NiO4", "space_group": "C2/c", "property": "refractive index and optical absorption", "method": {"name": "r²SCAN+U by independent particles, moved to HSE06's gap, without excitons, local fields, phonons or spin–orbit coupling", "program": "dft", "known_error": "We have no test on magnets, and in our tests on 54 other crystals with direct gaps over 1.2 eV, it missed the refractive index measured below the gap by 3% on average."}, "notes": ["HSE06 can hold up moments and open a false gap in a compound that is really a metal, as many with one d electron or a mixed valence are.", "The onsets share the error of HSE06's gap. In our tests on 44 magnetic insulators of 3d metals, HSE06 missed the measured gap, mostly an edge of absorption, by 0.7 eV on average, and was usually too wide.", "The remaining notes are on the crystal's structure and ground state.", "r²SCAN binds monovalent Cu in oxides too weakly against divalent Cu and the metal, by about 0.1 eV for each Cu atom in our test against measurement. So it makes Cu₂O unstable against CuO and Cu, though the real one is stable.", "In our tests on oxides of divalent Mn or Ni, the gap in r²SCAN with a U was mostly too narrow, by up to 1.8 eV.", "r²SCAN+U can choose the wrong magnetic order, or give one to a crystal that really has none."], "caution": "Some of these results are doubtful; see the notes after them.", "structure": {"cell": {"a": 7.344, "b": 9.602, "c": 5.285, "beta": 133.24}, "sites": [["Cu", "4a", 0, 0, 0], ["Cu", "4c", 0.25, 0.25, 0], ["Ni", "4e", 0, 0.4186, 0.25], ["O", "8f", 0.1776, 0.1617, 0.6366], ["O", "8f", 0.2001, 0.4166, 0.7782]], "relaxed_in": "r²SCAN+U (U = 2.4 eV on Ni)", "starting_structure": "a calculated one from the Materials Project"}, "values": {"refractive_index_at_long_wavelengths": 3.08, "electronic_permittivity": 9.51, "refractive_index_at_589_nm": 3.9, "refractive_index_at_589_nm_by_polarisation": {"at 9° from c": 3.33, "nearly perpendicular to the bc plane": 3.74, "at 3° from b": 4.54}, "birefringence_at_long_wavelengths": 0.606, "birefringence_at_589_nm": 1.205, "abbe_number": null, "onset_of_direct_absorption_at_1_per_μm_eV": 1.69, "onset_above_band_gap_eV": 0.12, "onset_of_direct_absorption_at_10_per_μm_eV": 2.12, "direct_absorption_at_589_nm_per_μm": 9.4, "efficiency_of_an_ideal_solar_cell_0.5_μm_thick_by_direct_absorption_percent": 27.9}, "ground_state": {"method": "r²SCAN+U", "program": "dft", "energy_above_hull_meV_per_atom": 75, "magnetic_order": "antiferromagnetic"}, "notes_on_the_results": {"notes": ["Every transition is moved up by 0.97 eV, which makes the least direct gap 1.57 eV, as in HSE06. That is also its band gap.", "The transition across r²SCAN+U's least direct gap is forbidden or nearly so: its Kane energy 2|p|²/m is under 0.01 eV. No transition at that point up to 3.0 eV higher has a mean Kane energy of 1 eV.", "Some polarisation reaches 1 per μm at 1.61 eV, and at 1.76 eV all of them do, a spread of 0.15 eV. The first polarisation lies at 37° from c and the last at 9° from a, 89° apart.", "Up to 9 eV, the mean ε₂, smoothed, has peaks of 15 at 3.5 eV and 4.1 at 8.6 eV.", "Light of 589 nm lies above the direct gap, so the index there is the real part of a complex one, which we haven't tested and which can change fast with the wavelength. The mean index rises by 0.1250 from 656 to 486 nm, for an Abbe number of 23.3, which doesn't count, since the crystal absorbs at or near those wavelengths.", "Sunlight (AM1.5G) offers 26.6 mA/cm² above the band gap of 1.57 eV, of which a film 500 nm thick on a mirror, with no reflection at its front, absorbs 23.9. With only the radiative loss of a perfect absorber with that gap, a film's efficiency would be 27.9%. That is as uncertain as the absorption near the edge.", "The shift exceeds the gap that it corrects, so the strength of the absorption near the edge is uncertain. Where that absorption is strong, the index is uncertain too, even at long wavelengths. In a magnet one shift for all transitions is crude, and those within an ion's own shell, which colour many such crystals, are missing."]}, "run_times": {"this_property": ["HSE06 single point with band energies (28 atoms, 32 k-points, bands at 7 k-points, spin-polarised): 2.0 min on 16 vCPUs (AMD EPYC).", "r²SCAN+U single point with independent-particle optics, 2 runs (28 atoms, 144 k-points, spin-polarised): 2.4 min (1 k-point for the optics, 54 empty bands) and 2.0 h (87 empty bands) on 16 vCPUs (AMD EPYC).", "Together these used 33 vCPU-hours."]}}